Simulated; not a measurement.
{"formula": "La2Th2O7", "space_group": "P-4m2", "property": "refractive index and optical absorption", "method": {"name": "r²SCAN by independent particles, moved to HSE06's gap, without excitons, local fields, phonons or spin–orbit coupling", "program": "dft", "known_error": "In our tests on 54 crystals with direct gaps over 1.2 eV, it missed the refractive index measured below the gap by 3% on average, while Abbe numbers were about a quarter too high, and absorption near the edge was often only half the measured."}, "notes": ["r²SCAN misplaces the f levels of La, so the transitions from or to them are unreliable.", "The remaining notes are on the crystal's structure and ground state.", "The gap in r²SCAN is typically 20 to 30% too narrow, by our tests."], "caution": "The crystal's structure or ground state is in some doubt; see the notes after the results.", "structure": {"cell": {"a": 3.977, "c": 11.427}, "sites": [["La", "2g", 0, 0.5, 0.3579], ["Th", "2g", 0, 0.5, 0.8776], ["O", "1a", 0, 0, 0], ["O", "1b", 0.5, 0.5, 0], ["O", "1c", 0.5, 0.5, 0.5], ["O", "2e", 0, 0, 0.2529], ["O", "2f", 0.5, 0.5, 0.237]], "relaxed_in": "r²SCAN", "starting_structure": "a calculated one from the Materials Project"}, "values": {"refractive_index_at_long_wavelengths": 2.02, "electronic_permittivity": 4.09, "refractive_index_at_589_nm": 2.06, "refractive_index_at_589_nm_by_polarisation": {"across c": 2.07, "along c": 2.05}, "birefringence_at_long_wavelengths": 0.02, "birefringence_at_589_nm": 0.023, "abbe_number": 37, "onset_of_direct_absorption_at_1_per_μm_eV": 4.51, "onset_above_band_gap_eV": 0.29, "onset_of_direct_absorption_at_10_per_μm_eV": 5.77, "direct_absorption_at_589_nm_per_μm": 0, "efficiency_of_an_ideal_solar_cell_0.5_μm_thick_by_direct_absorption_percent": 0.0}, "ground_state": {"method": "r²SCAN", "program": "dft", "energy_above_hull_meV_per_atom": 61, "magnetic_order": "none"}, "notes_on_the_results": {"notes": ["Every transition is moved up by 0.97 eV, which makes the least direct gap 4.25 eV, as in HSE06. The band gap in HSE06 is 4.21 eV, and without phonons nothing is absorbed between the two.", "The transition across r²SCAN's least direct gap, at Γ, is weak: its Kane energy 2|p|²/m is 0.18 eV, as a mean over polarisations (0.26 across c and 0.00 along c). That is summed over the 2 transitions within about 0.03 eV of the lowest. The first transition at that point whose mean Kane energy is 1 eV or more lies 1.86 eV higher.", "Some polarisation reaches 1 per μm at 4.38 eV, and at 4.74 eV all of them do, a spread of 0.36 eV. By axis, it is first reached at 4.38 eV across c and 4.74 eV along c.", "Up to 11 eV, the mean ε₂, smoothed by 0.1 eV, has a peak of 5.2 at 8.2 eV.", "The onsets share the error of HSE06's gap. In our tests on crystals other than halides to which it gave 4 to 6 eV, HSE06 missed 14 measured band gaps by 0.4 eV on average, nearly always too narrow, and 28 edges of absorption by as much, either way.", "The remaining notes are on the crystal's structure and ground state.", "Learned potentials relaxed some other structures of this formula and put them higher, and DFT didn't calculate them, so one may still be lower."]}, "run_times": {"this_property": ["HSE06 single point with band energies (11 atoms, 36 k-points, bands at 4 k-points): 22 s on 16 vCPUs (Intel Xeon).", "r²SCAN single point with independent-particle optics (11 atoms, 100 k-points, 50-point k-mesh for the optics, 130 bands, k·p interpolation between the k-points): 49 s on 4 vCPUs (Intel Xeon).", "r²SCAN single point with independent-particle optics (11 atoms, 100 k-points, 1 k-point for the optics, 67 empty bands): 22 s on 4 vCPUs (Intel Xeon).", "Together these used 11 vCPU-minutes."]}}